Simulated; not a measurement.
{"formula": "BiFeO4", "space_group": "I4_1/a", "property": "electric field gradients and quadrupole couplings", "method": {"name": "r²SCAN+U (U = 2.5 eV on Fe)", "program": "dft", "known_error": "In our tests on 74 crystals, none a known magnet or with a U, 83 quadrupole couplings lay typically 10% from the measured ones, but small ones can be far off, and in four salts with nearly degenerate d orbitals Fe's Mössbauer splittings were mostly 1.6 to 3 times too large."}, "notes": ["The gradients are for atoms at rest. Vzz is the tensor's principal value of largest size. A coupling is the size of eQVzz/h, for the isotope's tabulated quadrupole moment Q (Stone, IAEA, INDC(NDS)-0833, 2021, and for Bi arXiv:2503.19488). The gradients are calculated with harder PAW data than usual, which can change the gradients at elements other than Bi by about a tenth.", "Spin–orbit coupling is left out, which can move the gradients at and beside Bi. In our tests it moved some heavy elements' by next to nothing, and Bi's in Bi₂Se₃ by over half.", "The gradients are those of the magnetic state, whose order, uneven filling of the orbitals or slight distortion can give a site a gradient or an asymmetry that the structure's symmetry forbids. Where it makes a site's atoms differ, the largest is given. An NQR line leaves out the hyperfine field of that order, which would split it.", "The remaining notes are on the crystal's structure and ground state.", "In our tests on oxides, the gap in r²SCAN with a U missed measured ones by 0.5 eV on average, and was about as often too wide as too narrow.", "r²SCAN+U can choose the wrong magnetic order, or give one to a crystal that really has none."], "caution": "The crystal's structure or ground state is in some doubt; see the notes after the results.", "values": {"sites": {"Bi": {"Vzz_1e21_V_per_m2": 24.6, "asymmetry": 0.0, "Vzz_axis": "along c", "isotope": "209Bi", "quadrupole_coupling_size_MHz": 251, "highest_NQR_line_MHz": 41.9}, "Fe": {"Vzz_1e21_V_per_m2": 8.27, "asymmetry": 0.0}, "O": {"Vzz_1e21_V_per_m2": 9.43, "asymmetry": 0.73, "isotope": "17O", "quadrupole_coupling_size_MHz": 5.83, "highest_NQR_line_MHz": 1.61}}}, "structure": {"origin_choice": 2, "cell": {"a": 5.026, "c": 10.91}, "sites": [["Bi", "4a", 0, 0.25, 0.125], ["Fe", "4b", 0, 0.25, 0.625], ["O", "16f", 0.2024, 0.014, 0.2911]], "relaxed_in": "r²SCAN+U (U = 2.5 eV on Fe)", "starting_structure": "a calculated one from the Alexandria database"}, "ground_state": {"method": "r²SCAN+U", "program": "dft", "energy_above_hull_meV_per_atom": 126, "magnetic_order": "antiferromagnetic"}, "notes_on_the_results": {"notes": ["By Löwdin's projections, Bi's p orbital along the axis of Vzz holds 0.54 electrons, and the two across it 0.56 each on average. These counts move charge from anions to cations, so they compare only between sites with like neighbours, and to about 0.03 electron. In our tests an imbalance of under 0.2 electron followed the gradient poorly.", "The remaining notes are on the crystal's structure and ground state.", "Another structure of this formula, one built by analogy with a form of FeSbO₄, in space group Cmmm, lies 85 meV per atom below the crystal.", "The electrons with a U may settle in several states, and this is the lowest that a search found in this cell."]}, "run_times": {"this_property": ["r²SCAN+U single point with electric field gradients (12 atoms, 288 k-points, spin-polarised, 800 eV cutoff): 2.4 min on 4 vCPUs (AMD EPYC).", "r²SCAN+U single point (12 atoms, 288 k-points, spin-polarised): 79 s on 4 vCPUs (AMD EPYC).", "Together these used 15 vCPU-minutes."]}}